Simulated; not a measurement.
{"formula": "Rb2Bi2O5", "space_group": "P1", "property": "relaxed structure and formation energy", "method": {"name": "r²SCAN", "program": "dft", "known_error": "On oxides and halides in our tests, it missed measured formation enthalpies by 0.07 eV per atom and volumes by 1% on average. Its competing phases and elements may have used any of our builds. Put on one zero, their energies agreed within 0.13 meV per atom in nine of ten, but about one magnetic run in fifty ended in another state."}, "notes": ["The values with spin–orbit coupling rest on a further run, with no atom moved. All the others leave it out. In our tests on four compounds of Pb, formation energies lay 0.12 eV per atom below measured enthalpies on average without the coupling, and 0.03 below with it.", "The hull is built from a list of measured and predicted phases of these elements, in the same method. Most of those were relaxed by a learned potential and then loosely by DFT, which in a few left the potential's cell as it was.", "Without spin–orbit coupling, which lowers free atoms of Tl, Pb, Bi and Po, the cohesive energy is too high.", "A label such as Rb1 counts that element's sites, in the structure's order.", "The formation energy is relative to bcc Rb, rhombohedral Bi and O₂ molecules.", "The gap in r²SCAN is typically 20 to 30% too narrow, by our tests."], "caution": "Some of these results are doubtful; see the notes after them.", "structure": {"cell": {"a": 5.882, "b": 6.257, "c": 6.439, "alpha": 67.3, "beta": 67.89, "gamma": 61.91}, "sites": [["Rb", "1a", 0, 0, 0], ["Rb", "1a", 0.2567, 0.2598, 0.2451], ["Bi", "1a", 0.421, 0.5262, 0.5961], ["Bi", "1a", 0.7583, 0.7713, 0.6997], ["O", "1a", 0.0479, 0.4684, 0.8471], ["O", "1a", 0.0899, 0.8749, 0.503], ["O", "1a", 0.4812, 0.5841, 0.8688], ["O", "1a", 0.5455, 0.0631, 0.8396], ["O", "1a", 0.6927, 0.7653, 0.413]], "relaxed_in": "r²SCAN", "before_relaxation": {"source": "a calculated one from the Open Quantum Materials Database", "space_group": "P1", "cell": {"a": 5.942, "b": 6.1, "c": 6.317, "alpha": 68.64, "beta": 67.34, "gamma": 61.79}, "sites": [["Rb", "1a", 0, 0, 0], ["Rb", "1a", 0.2496, 0.2721, 0.2454], ["Bi", "1a", 0.4383, 0.5102, 0.5833], ["Bi", "1a", 0.7733, 0.765, 0.6874], ["O", "1a", 0.0559, 0.4634, 0.8446], ["O", "1a", 0.1028, 0.8695, 0.4777], ["O", "1a", 0.4806, 0.5943, 0.8617], ["O", "1a", 0.5674, 0.0769, 0.8297], ["O", "1a", 0.7241, 0.732, 0.3956]]}}, "values": {"formation_energy_eV_per_atom": -1.324, "energy_above_hull_meV_per_atom": 29, "cohesive_energy_eV_per_atom": 3.58, "band_gap_eV": 2.34, "gap_is_direct": false, "least_direct_gap_eV": 2.58, "density_g_per_cm3": 5.93, "volume_Å3_per_atom": 20.81, "magnetic_order": "none", "formation_energy_with_spin_orbit_eV_per_atom": -1.234, "band_gap_with_spin_orbit_eV": 2.34, "least_direct_gap_with_spin_orbit_eV": 2.53, "dimensions_of_bonding": 3, "is_polar": true, "nearest_neighbours_Å": {"Bi–O": 2.0, "Rb–O": 2.73}, "neighbours": {"Rb1": "8 O at 2.83 to 3.53 Å [1 more O at 3.68 Å]", "Rb2": "6 O (5 at 2.73 to 3.06 and 1 at 3.50 Å) [1 more O at 4.13 Å]", "Bi1": "5 O at 2.10 to 2.60 Å", "Bi2": "5 O at 2.00 to 2.17 Å [BiO₅ trigonal bipyramid]", "O1": "2 Bi at 2.05 and 2.28 Å (101° apart) and 2 Rb at 2.83 and 2.84 Å", "O2": "2 Bi at 2.13 and 2.19 Å (102° apart) and 3 Rb (1 at 2.73, 1 at 3.21 and 1 at 3.38 Å)", "O3": "2 Bi at 2.10 and 2.17 Å (104° apart) and 3 Rb (1 at 2.84, 1 at 2.91 and 1 at 3.53 Å)", "O4": "2 Bi at 2.00 and 2.60 Å (123° apart) and 3 Rb (1 at 2.90, 1 at 3.02 and 1 at 3.15 Å)", "O5": "2 Bi at 2.04 and 2.38 Å (99° apart) and 3 Rb (1 at 2.89, 1 at 3.06 and 1 at 3.50 Å)"}, "shortest_distances_of_other_pairs_Å": {"Bi–Bi": 3.35, "Rb–Rb": 3.67, "Rb–Bi": 3.73}, "lowest_mixture_of_other_formulas": [{"formula": "RbBiO3", "space_group": "R-3", "share_of_atoms": 0.556, "formation_energy_eV_per_atom": -1.264, "structure_is_by_analogy": true}, {"formula": "RbBiO2", "space_group": "C2/c", "share_of_atoms": 0.444, "formation_energy_eV_per_atom": -1.465, "structure_is_from": "the Materials Project"}], "energy_above_that_mixture_meV_per_atom": 29}, "notes_on_the_results": {"notes": ["DFT reaches this structure both by itself and after a learned potential has taken the relaxation's first steps. No distortion of lower symmetry was looked for, except any that an order of spins or orbitals brings, so the crystal may be unstable against one.", "Through its 5 O, each Bi shares edges with 2 Bi, and a corner with 1 Bi (Bi–O–Bi 123°). That count leaves out Rb.", "Learned potentials relaxed some other structures of this formula and put them higher, and DFT didn't calculate them, so one may still be lower. The nearest is in space group P4/mmm, and is estimated to lie about 40 meV per atom higher.", "The relaxed crystal is itself among the listed phases, one from OQMD.", "No moments survive from a start with parallel spins.", "The band gap is indirect, from a point near k = (0.41, 0.69, 0.16) to Γ. The least direct gap lies at a point near k = (0.06, 0.17, −0.12). Here k is in the reciprocal axes of the conventional cell."]}, "run_times": {"relaxation_and_ground_state": ["The learned potential PET-MAD, first guess at the structure, which DFT may not use (9 atoms): 18 s on 4 vCPUs (Intel Xeon).", "r²SCAN single point, 3 runs (9 atoms): from 13 s (48 k-points) to 31 s (60 k-points, spin-polarised) on 4 vCPUs (Intel Xeon), summing to 74 s.", "r²SCAN single point (9 atoms, 210 k-points): 8 s on 16 vCPUs (Intel Xeon).", "r²SCAN relaxation, 2 runs (9 atoms, 48 k-points): 12 s (8 steps) and 13 s (9 steps) on 16 vCPUs (Intel Xeon).", "r²SCAN single point with band energies (9 atoms, 48 k-points, bands at 197 k-points): 13 s on 16 vCPUs (Intel Xeon).", "r²SCAN single point with band energies, 2 runs (9 atoms, 48 k-points): 15 s (bands at 15 k-points) and 22 s (bands at 60 k-points) on 4 vCPUs (Intel Xeon).", "r²SCAN+SOC single point with band energies (9 atoms, 48 k-points, bands at 16 k-points): 23 s on 16 vCPUs (Intel Xeon).", "Together these used 27 vCPU-minutes."]}}